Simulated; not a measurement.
{"formula": "MgNi2O4", "space_group": "I4_1/a", "property": "orbital make-up of the electronic states", "method": {"name": "r²SCAN+U (U = 2.4 eV on Ni), with Löwdin's projections of the states", "program": "our DFT code", "known_error": "In our tests on eleven compounds of Cr to Ni, VASP's U, which acts on other orbitals than our DFT code's, gave the d states 1 to 9 points more of the valence edge, in one made the lowest empty state another band's, and moved the d states' centre up by up to 0.4 eV and the anion's p down by up to 0.6 in the five where those were compared, while another choice of orbitals often changes a share by 10 to 60% of itself."}, "notes": ["Our DFT code projects the states on free atoms' orbitals, made orthogonal by Löwdin's method, and our own script averages over energy, so counts and shares are approximate.", "A shell's centre is the mean energy of the middle 80% of its filled states, over all its element's atoms, and its marks are the means around their 10% and 90% points. Its count includes its share of the bonds, so a formally empty shell has one too.", "What a shell has below the lowest energy that is counted, as in the 2s bands of N, O and F, is left out, so its count can be short.", "Energies are from the valence-band top, and states are counted down to −12 eV. A shell may have gaps between its marks, so its centre is a mean and needn't be a level. Weight in a distant band can pull a mark far out, and the centre too.", "The U lowers the filled states of the shell that it acts on and raises the empty ones, so these figures depend on its size.", "The shares of the highest filled and the lowest empty state are means over any states that are degenerate with them. Those within 0.3 eV can differ, since a flatter band nearby can outweigh that state.", "The rest of the states lies in shells that aren't named, such as most elements' outer s, or in no orbital, as between the atoms. Most metals' empty p shells aren't projected on, so their neighbours' counts and shares take in part of that weight.", "The remaining notes are on the crystal's structure and ground state.", "In our tests on oxides, the gap in r²SCAN with a U missed measured ones by 0.5 eV on average, and was about as often too wide as too narrow.", "r²SCAN+U can choose the wrong magnetic order, or give one to a crystal that really has none.", "With a U, an order of the d orbitals can distort a crystal far more than it really does."], "caution": "The crystal's structure or ground state is in some doubt; see the notes after the results.", "structure": {"origin_choice": 2, "cell": {"a": 5.871, "c": 8.059}, "sites": [["Mg", "4a", 0, 0.25, 0.125], ["Ni", "8d", 0, 0, 0.5], ["O", "16f", 0.0266, 0.0212, 0.7339]], "relaxed_in": "r²SCAN+U (U = 2.4 eV on Ni)", "starting_structure": "a calculated one from the Materials Project"}, "values": {"filled_shells": {"Ni 3d": {"electrons_per_atom": 8.0, "centre_eV": -3.79, "lower_mark_eV": -6.1, "upper_mark_eV": -1.8}, "O 2p": {"electrons_per_atom": 5.1, "centre_eV": -3.72, "lower_mark_eV": -6.2, "upper_mark_eV": -1.4}}, "shares_within_0.3_eV_of_the_valence_band_top_percent": {"O 2p": 72, "Ni 3d": 26, "the rest": 2}, "shares_within_0.3_eV_of_the_conduction_band_bottom_percent": {"O 2p": 50, "Ni 3d": 44, "the rest": 6}, "shares_of_the_highest_filled_state_percent": {"O 2p": 75, "Ni 3d": 24, "the rest": 1}, "shares_of_the_lowest_empty_state_percent": {"O 2p": 47, "Ni 3d": 44, "the rest": 9}, "other_spins_edge_below_the_valence_band_top_eV": 1.15, "other_spins_edge_above_the_conduction_band_bottom_eV": 1.42, "top_and_bottom_have_opposite_spins": false}, "ground_state": {"method": "r²SCAN+U", "program": "our DFT code", "energy_above_hull_meV_per_atom": 33, "magnetic_order": "ferromagnetic"}, "notes_on_the_results": {"notes": ["The remaining notes are on the crystal's structure and ground state.", "The crystal's relaxation began in space group C2/m with 14 atoms in the primitive cell, and ended within 0.03 Å of the higher symmetry of space group I4_1/a.", "Another structure of this formula, one from our own calculations in space group Imma, lies 30 meV per atom below the crystal.", "The electrons with a U may settle in several states, and this is the lowest that a search found in this cell."]}, "run_times": {"this_property": ["Our DFT code, r²SCAN+U single point with density of states (14 atoms, 252 k-points, 2,016-point k-mesh for the density of states, spin-polarised): 3.5 min on 16 vCPUs (AMD EPYC)."]}}